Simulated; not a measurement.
{"formula": "SrRh3P3", "space_group": "C2/m", "property": "relaxed structure and formation energy", "method": {"name": "r²SCAN", "program": "dft", "known_error": "On compounds other than oxides and halides in our tests, it missed measured formation enthalpies by 0.06 eV per atom and volumes by 1.6% on average. Its competing phases and elements may have used any of our builds. Put on one zero, their energies agreed within 0.13 meV per atom in nine of ten, but about one magnetic run in fifty ended in another state."}, "notes": ["A learned potential took the relaxation's first steps, and DFT finished it. No distortion of lower symmetry was looked for, except any that an order of spins or orbitals brings, so the crystal may be unstable against one.", "The hull is built from a list of measured and predicted phases of these elements, in the same method. Most of those were relaxed by a learned potential and then loosely by DFT, which in a few left the potential's cell as it was.", "In our tests the cohesive energies of 22 transition metals missed by 0.4 eV per atom on average, and a compound carries its elements' errors in proportion.", "The states at the Fermi level are averaged over about 0.1 eV.", "A label such as Rh1 counts that element's sites, in the structure's order.", "The formation energy is relative to fcc Sr (ferromagnetic in r²SCAN, unlike the real metal; the moments lower that metal by about 8 meV per Sr atom), fcc Rh and black P (measured enthalpies usually start from red P or else from white P, which lies higher).", "Our list of phases has no other structure of this formula, so none was compared."], "values": {"formation_energy_eV_per_atom": -0.944, "energy_above_hull_meV_per_atom": 72, "cohesive_energy_eV_per_atom": 4.98, "band_gap_eV": 0.0, "states_at_fermi_level_per_eV_per_atom": 0.37, "unenhanced_sommerfeld_coefficient_mJ_per_K2_per_mol_of_atoms": 0.87, "density_g_per_cm3": 6.3, "volume_Å3_per_atom": 18.41, "magnetic_order": "none", "dimensions_of_bonding": 3, "is_polar": false, "nearest_neighbours_Å": {"Rh–P": 2.22, "Sr–P": 3.21}, "neighbours": {"Sr": "8 P at 3.21 to 3.56 Å and 10 Rh at 3.45 to 3.79 Å [SrP₈ cube; 2 more P at 4.01 to 4.12 Å]", "Rh1": "4 P (1 at 2.32, 1 at 2.33 and 2 at 2.34 Å) and 4 Rh (2 at 2.75 and 2 at 2.77 Å) [RhP₄ tetrahedron, angles 106 to 116°]", "Rh2 and Rh3": "4 P at 2.22 to 2.33 Å and 2 Rh at 2.77 Å [RhP₄ tetrahedron, angles 97 to 130°]", "P1 and P2": "4 Rh at 2.22 to 2.33 Å and 2 Sr at 3.28 to 3.44 Å", "P3": "4 Rh (2 at 2.33 and 2 at 2.34 Å) and 4 Sr (2 at 3.21 and 2 at 3.56 Å)"}, "shortest_distances_of_other_pairs_Å": {"Sr–Sr": 3.91}, "lowest_mixture_of_other_formulas": [{"formula": "SrRh2P2", "space_group": "P3_221", "share_of_atoms": 0.714, "formation_energy_eV_per_atom": -1.105, "structure_is_by_analogy": true}, {"formula": "RhP2", "space_group": "P2_1/c", "share_of_atoms": 0.143, "formation_energy_eV_per_atom": -0.741, "structure_is_from": "the Materials Project"}, {"formula": "Rh2P", "space_group": "Fm-3m", "share_of_atoms": 0.143, "formation_energy_eV_per_atom": -0.844, "structure_is_from": "the Materials Project"}], "energy_above_that_mixture_meV_per_atom": 72}, "structure": {"cell": {"a": 12.86, "b": 3.913, "c": 11.249, "beta": 114.39}, "sites": [["Sr", "4i", 0.1343, 0, 0.2002], ["Rh", "4i", 0.1875, 0, 0.9143], ["Rh", "4i", 0.1939, 0, 0.5379], ["Rh", "4i", 0.4395, 0, 0.2584], ["P", "4i", 0.1243, 0, 0.6888], ["P", "4i", 0.385, 0, 0.576], ["P", "4i", 0.3848, 0, 0.0337]], "relaxed_in": "r²SCAN", "before_relaxation": {"source": "a calculated one from the Alexandria database", "space_group": "C2/m", "cell": {"a": 12.834, "b": 3.947, "c": 11.268, "beta": 113.6}, "sites": [["Sr", "4i", 0.1374, 0, 0.2035], ["Rh", "4i", 0.1862, 0, 0.9159], ["Rh", "4i", 0.1926, 0, 0.5377], ["Rh", "4i", 0.4411, 0, 0.2553], ["P", "4i", 0.1217, 0, 0.6898], ["P", "4i", 0.3853, 0, 0.576], ["P", "4i", 0.3857, 0, 0.0292]]}}, "notes_on_the_results": {"notes": ["Through its 8 P, Sr shares faces with 3 Sr, edges with 2 Sr and 10 Rh, and corners with 12 Rh. Through its 4 P, Rh1 shares edges with 4 Sr and 4 Rh, and corners with 6 Sr and 4 Rh (Rh–P–Rh 113 to 140°). Through its 4 P, Rh2 shares edges with 3 Sr and 2 Rh, and corners with 2 Sr and 8 Rh (Rh–P–Rh 114 to 141°). Through its 4 P, Rh3 shares edges with 3 Sr and 2 Rh, and corners with 4 Sr and 8 Rh (Rh–P–Rh 113 to 141°).", "No lower state came from starting with parallel spins."]}, "run_times": {"relaxation_and_ground_state": ["The learned potential PET-MAD, first guess at the structure, which DFT may not use (14 atoms): 11 s on 4 vCPUs (Intel Xeon).", "r²SCAN single point, 2 runs (14 atoms): 20 s (144 k-points, light settings) and 27 s (36 k-points, spin-polarised) on 4 vCPUs (Intel Xeon).", "r²SCAN single point, 3 runs (14 atoms): from 16 s (144 k-points, spin-polarised, light settings) to 32 s (392 k-points) on 16 vCPUs (Intel Xeon), summing to 70 s.", "r²SCAN relaxation (14 atoms, 180 k-points, 6 steps): 12 s on 16 vCPUs (AMD EPYC).", "r²SCAN single point with band energies (14 atoms, 180 k-points, bands at 236 k-points): 44 s on 16 vCPUs (Intel Xeon).", "Together these used 37 vCPU-minutes."]}}